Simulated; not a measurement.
{"formula": "Hf2AuC", "space_group": "R-3m", "property": "electric field gradients and quadrupole couplings", "method": {"name": "r²SCAN", "program": "dft", "known_error": "These runs use's own PAW data, which differ from the ground state's."}, "notes": ["The gradients are for atoms at rest. Vzz is the tensor's principal value of largest size. A coupling is the size of eQVzz/h, for the isotope's tabulated quadrupole moment Q (Stone, IAEA, INDC(NDS)-0833, 2021).", "Spin–orbit coupling is left out, which can move the gradients at and beside Hf and Au. In our tests it moved some heavy elements' by next to nothing, and Bi's in Bi₂Se₃ by over half."], "caution": "Some of these results are doubtful; see the notes after them.", "structure": {"cell": {"a": 3.284, "c": 21.109}, "sites": [["Hf", "6c", 0, 0, 0.2272], ["Au", "3a", 0, 0, 0], ["C", "3b", 0, 0, 0.5]], "relaxed_in": "r²SCAN", "starting_structure": "a calculated one from the Alexandria database"}, "values": {"sites": {"Hf": {"Vzz_1e21_V_per_m2": 7.57, "asymmetry": 0.0, "isotope": "177Hf", "quadrupole_coupling_size_MHz": 617, "highest_NQR_line_MHz": 132}, "Au": {"Vzz_1e21_V_per_m2": -45.8, "asymmetry": 0.0, "Vzz_axis": "along c", "isotope": "197Au", "quadrupole_coupling_size_MHz": 606, "highest_NQR_line_MHz": 303}, "C": {"Vzz_1e21_V_per_m2": 0.09, "asymmetry": 0.0}}}, "ground_state": {"method": "r²SCAN", "program": "dft", "energy_above_hull_meV_per_atom": 51, "magnetic_order": "none"}, "notes_on_the_results": {"notes": ["By Löwdin's projections in the DFT code, Au's d orbitals hold 9.57 electrons, and dxy + dx²−y² − (dxz + dyz)/2 − dz² is +0.10, with z along the axis of Vzz. These counts move charge from anions to cations, so they compare only between sites with like neighbours, and to about 0.03 electron. A positive imbalance makes Vzz more positive, but uneven p orbitals, which aren't counted, often outweigh it.", "The gradient at Au is less sure than the known error says. Those of linear gold(I) were 11 to 38% too small, and those of square-planar gold(III) up to 1.9 mm/s off, most of all where the measured one is near zero.", "At Hf and C, a coarser mesh of k-points may change the gradient by up to a quarter, or by 0.04 × 10²¹ V/m² where it is small.", "The remaining notes are on the crystal's structure and ground state.", "Another structure of this formula, one from OQMD in space group Cmcm, lies 46 meV per atom below the crystal."]}, "run_times": {"this_property": ["r²SCAN single point with electric field gradients (4 atoms, 17,150 k-points): 3.7 min on 4 vCPUs (Intel Xeon).", "r²SCAN single point with electric field gradients on a coarser k-mesh as a check (4 atoms, 6,250 k-points): 26 s on 4 vCPUs (Intel Xeon).", "r²SCAN single point (4 atoms, 3,200 k-points): 29 s on 4 vCPUs (Intel Xeon).", "Together these used 18 vCPU-minutes."]}}